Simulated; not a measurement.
{"series": "Pd adatoms on metals' hcp (10-10) faces", "what_changes": "the substrate's metal", "about": "These values are gathered from the members' own records, and the series may have further members that aren't given here. A pair of members is compared in the methods that have both. The methods disagree on it if two put it in opposite orders, each by more than any stated margin, and it's otherwise too close to tell if one is within that margin. Signs are counted likewise. A percentage is null where the mean size is within the margin. Agreement between methods doesn't show that they're right.", "quantities": [{"quantity": "barrier for hopping, in the easiest direction, in eV", "methods_and_checks": ["Plane-wave PAW in the DFT code. Sites and paths were searched on a learned potential that was corrected to each member's first method, and were converged in every semilocal one, while any hybrid's values are single points. A barrier for hopping is the highest saddle on the lowest route that was found from the adatom's lowest site to a copy of it, less that site's energy. On flat faces, mostly of metals, r²SCAN+rVV10's barriers have a median error of 26% against 87 measurements, which misses our mark of 20%."], "members": [{"member": "Co(10-10)", "RPBE": 0.115, "r²SCAN+rVV10": 0.02}, {"member": "Ru(10-10)", "note": "Its own record lists a doubt.", "PBEsol": 0.335, "r²SCAN+rVV10": 0.339, "RPBE": 0.298}], "agreement": {"margin": 0.02, "r²SCAN+rVV10 against RPBE": {"on_each_member's_sign": {"agree": 1, "disagree": 0, "too_close_to_tell": 1}, "on_each_pair's_order": {"agree": 1, "disagree": 0}, "mean_difference": -0.027, "mean_absolute_difference_as_percent_of_the_mean_size": 32.9, "mean_absolute_difference_in_changes_between_members_as_percent_of_their_mean_size": 74.3}}}, {"quantity": "barrier for hopping, in any other direction, in eV", "methods_and_checks": ["Plane-wave PAW in the DFT code. Sites and paths were searched on a learned potential that was corrected to each member's first method, and were converged in every semilocal one, while any hybrid's values are single points. A barrier for hopping is the highest saddle on the lowest route that was found from the adatom's lowest site to a copy of it, less that site's energy. On flat faces, mostly of metals, r²SCAN+rVV10's barriers have a median error of 26% against 87 measurements, which misses our mark of 20%."], "members": [{"member": "Co(10-10)", "RPBE": 0.834, "r²SCAN+rVV10": 0.903}, {"member": "Ru(10-10)", "note": "Its own record lists a doubt.", "PBEsol": 1.217, "r²SCAN+rVV10": 1.196, "RPBE": 0.975}], "agreement": {"margin": 0.02, "r²SCAN+rVV10 against RPBE": {"on_each_member's_sign": {"agree": 2, "disagree": 0}, "on_each_pair's_order": {"agree": 1, "disagree": 0}, "mean_difference": 0.145, "mean_absolute_difference_as_percent_of_the_mean_size": 16.0, "mean_absolute_difference_in_changes_between_members_as_percent_of_their_mean_size": 107.8}}}, {"quantity": "adsorption energy, in eV", "methods_and_checks": ["Plane-wave PAW in the DFT code. Sites and paths were searched on a learned potential that was corrected to each member's first method, and were converged in every semilocal one, while any hybrid's values are single points. An adsorption energy is from the clean slab and the free atom, and is negative where the atom binds. Against 26 measured adsorption energies of metal atoms, nearly all on metals, r²SCAN+rVV10's median error is 26% (0.53 eV; always guessing the measured median gives 15%), and it binds too strongly in 21. That misses our mark of 10%."], "members": [{"member": "Co(10-10)", "RPBE": -3.27, "r²SCAN+rVV10": -4.339}, {"member": "Ru(10-10)", "note": "Its own record lists a doubt.", "PBEsol": -4.705, "r²SCAN+rVV10": -4.666, "RPBE": -3.536}], "agreement": {"margin": 0.02, "all methods": {"on_each_member's_sign": {"agree": 2, "disagree": 0}, "on_each_pair's_order": {"agree": 1, "disagree": 0}}, "r²SCAN+rVV10 against RPBE": {"on_each_member's_sign": {"agree": 2, "disagree": 0}, "on_each_pair's_order": {"agree": 1, "disagree": 0}, "mean_difference": -1.1, "mean_absolute_difference_as_percent_of_the_mean_size": 32.3, "mean_absolute_difference_in_changes_between_members_as_percent_of_their_mean_size": 22.9}}}]}